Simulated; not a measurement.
{"formula": "Bi2Pt2O7", "space_group": "Fd-3m", "property": "Seebeck coefficient against doping and temperature", "of": {"carriers": "electrons"}, "method": {"name": "Boltzmann equation at a constant relaxation time, on HSE06's bands with spin–orbit coupling, as our own script fitted them to its levels and r²SCAN's", "program": "The DFT code and BoltzTraP2 26.3.1", "known_error": "In our tests on 16 doped crystals with gaps under 1 eV in r²SCAN, it missed 66 measured coefficients by 20 μV/K in the median, and nine in ten by under 70."}, "notes": ["BoltzTraP2 interpolated the bands from 76 k-points that symmetry leaves distinct, and misses further points near the edges by about 2 meV.", "Each mass is that of one parabolic band with as many electrons and the same conductivity or Seebeck coefficient.", "While one sign of carrier conducts, the coefficient depends on how the relaxation time changes with energy, and not on its length. The second set of values has scattering in proportion to the density of states, which in doped crystals missed measurements by more, nearly always falling short, and sometimes had the wrong sign.", "Doping only moves the Fermi level in the static crystal's bands, which is crude at 10²¹ per cm³. Phonon drag and polarons are left out, and whether the crystal can be so doped or so heated isn't calculated.", "The remaining notes are on the crystal's structure and ground state.", "The ground state's two gaps alone don't show whether spin–orbit coupling has inverted the bands.", "With spin–orbit coupling a gap in r²SCAN is usually too narrow, unless the bands are inverted, so it needn't be nearer the real one than the gap without."], "caution": "Some of these results are doubtful; see the notes after them.", "structure": {"origin_choice": 2, "cell": {"a": 10.423}, "sites": [["Bi", "16c", 0, 0, 0], ["Pt", "16d", 0.5, 0.5, 0.5], ["O", "8a", 0.125, 0.125, 0.125], ["O", "48f", 0.4183, 0.125, 0.125]], "relaxed_in": "r²SCAN", "starting_structure": "a calculated one from the Materials Project"}, "values": {"net_doping_per_cm3": [1e+18, 1e+19, 1e+20, 1e+21], "seebeck_coefficient_microvolt_per_K": {"300 K": [-742, -544, -347, -163], "600 K": [-814, -616, -418, -221], "900 K": [-843, -644, -446, -247]}, "seebeck_coefficient_with_scattering_by_density_of_states_microvolt_per_K": {"300 K": [-661, -464, -270, -112], "600 K": [-803, -605, -409, -228], "900 K": [-860, -663, -466, -273]}, "conductivity_over_relaxation_time_1e18_per_ohm_m_s": {"300 K": [0.013, 0.12, 1.2, 10], "600 K": [0.0081, 0.081, 0.8, 7.4], "900 K": [0.0066, 0.066, 0.66, 6.3]}, "fermi_level_above_the_conduction_band_bottom_eV": {"300 K": [-0.16, -0.1, -0.04, 0.03], "600 K": [-0.39, -0.27, -0.15, -0.02], "900 K": [-0.62, -0.44, -0.26, -0.08]}, "conductivity_mass_in_electron_masses": {"300 K": [2.3, 2.3, 2.3, 2.7], "600 K": [3.5, 3.5, 3.5, 3.8], "900 K": [4.2, 4.2, 4.3, 4.5]}, "seebeck_mass_in_electron_masses": {"300 K": [6.8, 6.9, 6.9, 6.9], "600 K": [6.0, 6.0, 6.0, 5.8], "900 K": [5.0, 5.0, 5.0, 4.8]}, "highest_power_factor_over_relaxation_time_1e10_W_per_m_K2_s": {"300 K": 28, "600 K": 36, "900 K": 39}, "doping_at_that_power_factor_per_cm3": {"300 K": 9e+20, "600 K": 1e+21, "900 K": 1e+21}, "seebeck_coefficient_at_that_power_factor_microvolt_per_K": {"300 K": -175, "600 K": -221, "900 K": -247}, "gap_of_these_bands_eV": 1.83}, "ground_state": {"method": "r²SCAN", "program": "dft", "energy_above_hull_meV_per_atom": 11, "magnetic_order": "none"}, "notes_on_the_results": {"notes": ["The bands are r²SCAN's, corrected by a fit to HSE06's own levels at 33 k-points. Near the edges the fit misses a point that is left out of it by about 4 meV, on average.", "The bands have a gap of 1.83 eV, against a gap of 0.78 eV in r²SCAN with spin–orbit coupling.", "Within 0.3 eV of their bottom, the conduction bands have minima at X (3 valleys, shared by 2 bands), at L (4 valleys, 0.02 eV higher), at Γ (one valley, 0.09 eV higher) and at L (4 valleys, 0.12 eV higher). Valleys with a barrier of under 15 meV between them count as one.", "The highest power factor is sought among the dopings of 10¹⁷ to 10²¹ per cm³ that give the coefficient the carriers' own sign, and leave the Fermi level within 0.5 eV of the gap. At 600 and 900 K it is still rising at one of those limits.", "The remaining notes are on the crystal's structure and ground state.", "In our tests on compounds of Rh, Ir, Pd, Pt or Au with oxygen or a halogen, so narrow a gap in r²SCAN was typically 45 to 65% narrower than HSE06's, which may itself be too wide."]}, "run_times": {"this_property": ["r²SCAN+SOC single point with band energies, 6 runs (22 atoms, 3×3×3 k-mesh): from 8 s (bands at 3 k-points) to 41 s (bands at 57 k-points) on 16 vCPUs (AMD EPYC), summing to 1.8 min.", "Gaussian-process model of a hybrid's correction to the bands, 3 runs: 1 to 2 s each on 4 vCPUs (AMD EPYC), summing to 5 s.", "HSE06+SOC single point with band energies, 4 runs (22 atoms, 16 k-points, light settings): from 65 s (bands at 6 k-points) to 90 s (bands at 9 k-points) on 32 vCPUs (AMD EPYC), summing to 5.0 min.", "BoltzTraP2, band interpolation and Boltzmann transport (22 atoms, 11 bands, 76 irreducible k-points): 8 s on 4 vCPUs (AMD EPYC).", "BoltzTraP2, band interpolation and search for valleys (22 atoms, 11 bands, 76 irreducible k-points): 4 s on 4 vCPUs (AMD EPYC).", "Together these used 3.2 vCPU-hours."]}}